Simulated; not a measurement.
{"material": "amorphous Y₃₉Hf₃₁Zr₃₀ oxynitride with 29% N", "nominal_atomic_percent": {"Hf": 12.03, "N": 17.74, "O": 43.44, "Y": 15.14, "Zr": 11.64}, "how_its_cells_were_made": "The learned potential PET-MAD-S 1.6 cooled 6 melts of about 100 atoms (starting temperature 4400 to 4500 K) at 98 to 290 K/ps, with its pressure corrected to DFT's, to 45% of their starting temperature, and then to 300 K in a few ps. VASP, in r²SCAN+rVV10 without spin, then relaxed each glass's atoms and volume at 0 K. Springs kept the hot anions from pairing. So fast a quench leaves more disorder than a real glass has, and the composition may really crystallise or unmix.", "cells": 6, "density": {"method": "The volume that VASP's r²SCAN+rVV10 gave after the learned potential's quench.", "known_error": "It was 4% from the measured density (root mean square) in 45 oxide glasses and dense films.", "g_per_cm3": 6.71}, "thermal_conductivity": {"method": "Calculated by the harmonic theory of Allen and Feldman, in r²SCAN+rVV10 without spin, by our plane-wave PAW DFT code. That relaxed each cell's atoms again at its volume, to 0.003 eV/Å, and found its force constants by perturbation theory, at 500 eV and Γ. They were interpolated to 4×4×4 wavevectors, with the long-ranged forces of the Born charges. A mode's diffusivity sums its couplings to the others by the heat flux, and we gave that sum's delta function a Gaussian's standard deviation of 1 to 1.1 meV, which is four spacings of the lower half of the modes. The modes have Bose–Einstein statistics, and the structure is frozen at every temperature. Anharmonicity, the long free paths of sound waves, any electrons' heat and a film's interfaces are left out.", "known_error": "It usually reads low, and it failed its check on films. For about 55 bulk oxide glasses at room temperature, it gave a median 0.8 of the measured value, and 0.65 to 1.1 for eight in ten. About a quarter of those were measured as diffusivities, which we multiplied by our own heat capacities. For 19 oxide and nitride films the median was 0.8 too, but that range was 0.5 to 1.6, and it predicted the changes between one laboratory's films no better than assuming none. In–Zn and In–Ga–Zn oxides read 0.45 to 0.75, and no oxide of Hf or Zr could be checked. Other temperatures are nearly unchecked, and the cold values can be much lower still, as Si₃N₄'s was at 100 K.", "numerical_tests": "In tests on three to fourteen oxide cells each, other k-points, a higher cutoff or HSE06 moved the value at 300 K by under 2%. Twice the atoms moved Al₂O₃'s by 2%, and SiO₂'s by −1 ± 8%. VASP's force constants, with our own sum, agreed within 3% in two cells.", "at_300_k_w_per_m_k": 0.869, "its_standard_error_over_the_cells": 0.006, "by_cell_at_300_k_w_per_m_k": {"1": 0.86, "2": 0.86, "3": 0.866, "4": 0.884, "5": 0.854, "6": 0.888}, "thermal_diffusivity_at_300_k_mm2_per_s": 0.368, "by_temperature_w_per_m_k": {"100 K": 0.445, "150 K": 0.611, "200 K": 0.729, "250 K": 0.812, "300 K": 0.869, "400 K": 0.939, "500 K": 0.977, "600 K": 0.999}}, "minimum_thermal_conductivity": {"method": "Cahill and Pohl's formula, for comparison, with the speeds of sound from Voigt's averages of VASP's r²SCAN+rVV10 elastic constants. For those a learned potential proposed how the ions follow a strain.", "known_error": "For about 75 oxides and nitrides, the value at 300 K was a median 1.0 times the measured one, and 0.7 to 1.6 for eight in ten. Such cells' Young's moduli average about a fifth under the measured ones, so the speeds are probably a tenth low.", "longitudinal_and_transverse_speeds_km_per_s": [5.35, 2.76], "at_300_k_w_per_m_k": 0.94, "at_high_temperature_w_per_m_k": 1.1}, "thermodynamics": {"method": "Our harmonic sums over the same r²SCAN+rVV10 modes of our DFT code, at constant volume.", "known_error": "They weren't checked against measurements. They leave out anharmonicity, expansion, the glass transition and the configurational entropy.", "heat_capacity_j_per_g_k": {"100 K": 0.148, "150 K": 0.223, "200 K": 0.281, "250 K": 0.322, "300 K": 0.352, "400 K": 0.389, "500 K": 0.41, "600 K": 0.422}, "vibrational_entropy_at_300_k_j_per_k_and_mole_of_atoms": 20.6, "zero_point_energy_mev_per_atom": 64.4}, "vibrations": {"method": "Our sums over the same harmonic r²SCAN+rVV10 modes and Allen–Feldman diffusivities of our DFT code, with the cells pooled. A participation ratio is 1 where all atoms share a mode's energy equally.", "known_error": "They weren't checked against measurements. In four cells of various glasses, VASP's wavenumbers agreed within about 5 cm⁻¹ (root mean square). So small a cell describes the lowest band poorly, and overstates a localised mode's participation ratio.", "columns": ["per cent of the modes", "their mean diffusivity in mm²/s", "per cent of the conductivity at 300 K", "their mean participation ratio at Γ", "per cent of the infrared intensity at Γ, by the Born charges of every cell"], "by_wavenumber_per_cm": {"0 to 50": [1.5, 0.999, 5.3, 0.21, 0.2], "50 to 100": [7.4, 0.559, 14.3, 0.24, 1.0], "100 to 150": [10.8, 0.447, 16.4, 0.28, 1.8], "150 to 200": [9.6, 0.42, 13.4, 0.33, 3.2], "200 to 250": [8.9, 0.342, 9.7, 0.36, 6.5], "250 to 300": [8.1, 0.284, 7.0, 0.37, 11.3], "300 to 350": [7.6, 0.273, 6.0, 0.34, 16.2], "350 to 400": [7.7, 0.305, 6.3, 0.33, 15.5], "400 to 450": [7.3, 0.32, 5.8, 0.32, 14.3], "450 to 500": [7.3, 0.301, 5.1, 0.31, 9.4], "500 to 550": [6.5, 0.287, 4.0, 0.29, 7.9], "550 to 600": [5.0, 0.272, 2.6, 0.28, 5.0], "600 to 650": [3.7, 0.266, 1.7, 0.25, 2.6], "650 to 700": [3.3, 0.282, 1.5, 0.24, 2.0], "700 to 750": [2.9, 0.193, 0.8, 0.15, 1.6], "750 to 800": [1.8, 0.102, 0.2, 0.07, 1.0], "800 to 850": [0.5, 0.038, 0.0, 0.04, 0.5], "850 to 900": [0.1, 0.026, 0.0, 0.02, 0.2], "900 to 950": [0.1, 0.005, 0.0, 0.02, 0.0]}}, "dielectric_response": {"method": "Perturbation theory in r²SCAN+rVV10 by our DFT code, on a shifted 2×2×2 mesh, with the ions' part from the harmonic modes at Γ. One soft mode can dominate that part in a cell, so these are medians over every cell.", "known_error": "These weren't themselves checked against measurements. In 356 oxide cells both constants were a median 2% above those of a method in VASP, whose static constant erred by about 25% against measured oxides. That one was 1.6 to 1.8 times too high for five of nine films with much La or Zr, and only 0.4 to 0.6 of the four highest measured constants, those of Nb₂O₅, SrTa₂O₆, LaLuO₃ and a bismuth borate.", "electronic_dielectric_constant": 5.12, "static_dielectric_constant": 23.4, "mean_born_charges_e": {"Hf": 4.69, "N": -3.19, "O": -2.62, "Y": 3.88, "Zr": 4.84}}, "notes_on_the_results": {"remarks": ["1 of the 6 melts showed Bragg peaks at first, and ended amorphous only when cooled again, faster."]}, "run_times": ["r²SCAN+rVV10 relaxation, perturbation theory with a field and Allen–Feldman sums in our DFT code, 6 runs (98 to 103 atoms): 573 to 830 s each on 16 vCPUs (AMD EPYC)."]}